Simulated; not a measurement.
{"material": "amorphous Hf₀.₆Sc₀.₄O₁.₈ on GaN", "family": "amorphous insulators on GaN and silicon carbide", "design": {"channel": "GaN", "host": "Hf", "guest": "Sc", "share": 0.4, "nitrogen": 0}, "what": "one periodic stack of amorphous Hf₀.₆Sc₀.₄O₁.₈ and GaN(0001), with two interfaces", "formula": "Ga120Hf24Sc16H18N120O81", "method": "Quenched from the melt with the learned potential PET-MAD, and partly relaxed in r²SCAN with the channel's inner planes held. The barriers use this stack's line-up, HSE06 edges for the channel, and dielectric-dependent PBE0 edges for the vibrating glass. The channel is two mirrored halves, whose backs are capped with hydrogen and face each other across a gap.", "check_against_measurements": {"summary": "Barriers for holes were compared with 18 photoemission values from three groups, mostly of simple oxides on GaN. A change of insulator within one group's values was 0.63 eV off, against 1.03 eV for predicting no change, but among the metal oxides alone it was hardly better than predicting no change. Barriers for electrons failed the same check (1.6 eV off, no better than no change), and oxynitrides, the interface's own dipole and the other properties are unchecked.", "properties": {"barrier for holes": {"bar": "missed, with an error in a change of 0.63 eV, where 0.5 was allowed and predicting no change gives 1.03", "least_change_taken_as_resolved": "0.65 eV"}}, "failed": {"barrier for electrons": "an error in a change of 1.63 eV, against a bar of 0.50 and 1.60 for predicting no change"}}, "caveats": ["The hybrid's gaps of these glasses can miss those of real films by about 2 eV either way. Silica's is 9.9 eV against a measured 8.9 (Afanas'ev and Stesmans, 2000), and MgO's barriers on GaN are 2.3 eV for holes and 0.1 for electrons, against a measured 1.2 and 2.8 (Supardan and colleagues, 2019)."], "caution": "Some of these results are doubtful; see the notes after them.", "against_photoemission": "This very pair wasn't compared. In the check's HfO₂ on GaN, the barrier for holes is 0.31 eV above the median of 2 series of measurements (whose values span 1.3 eV). This design may miss by another amount.", "quench_ps": 13.8, "barriers_ev": {"electrons": 1.929, "holes": 0.993}, "r2scan_gap_at_one_k_point_ev": 2.368, "largest_force_left_ev_angstrom": 0.033, "structure_from_learned_potential": {"lattice_angstrom": [[9.567, 5.524, 0.0], [-9.567, 5.524, 0.0], [0.0, 0.0, 46.83]], "sites_fractional": [["Ga", 0.0002, 0.4982, 0.5995], ["Ga", 0.1632, 0.8389, 0.5987], ["Ga", 0.9965, 0.0039, 0.5982], ["Ga", 0.1681, 0.3393, 0.5986], ["Ga", 0.3334, 0.6673, 0.5975], ["Ga", 0.33, 0.1651, 0.5987], ["Ga", 0.5038, 0.5048, 0.5976], ["Ga", 0.6622, 0.8372, 0.5992], ["Ga", 0.4966, 0.0005, 0.6], ["Ga", 0.667, 0.3338, 0.6005], ["Ga", 0.8348, 0.6698, 0.599], ["Ga", 0.8311, 0.168, 0.599], ["N", 0.1636, 0.669, 0.5863], ["N", 0.3313, 0.0006, 0.5854], ["N", 0.1656, 0.1699, 0.5855], ["N", 0.3364, 0.5023, 0.5842], ["N", 0.4976, 0.8366, 0.5847], ["N", 0.5, 0.3328, 0.5859], ["N", 0.6694, 0.673, 0.5857], ["N", 0.8297, 0.0021, 0.585], ["N", 0.6635, 0.1671, 0.5861], ["N", 0.8337, 0.5001, 0.586], ["N", 0.9967, 0.8369, 0.5848], ["N", 0.9991, 0.3338, 0.5854], ["Ga", 0.166, 0.6669, 0.544], ["Ga", 0.3334, 1.0, 0.5437], ["Ga", 0.1667, 0.1672, 0.5437], ["Ga", 0.3338, 0.5002, 0.5431], ["Ga", 0.5, 0.8341, 0.5435], ["Ga", 0.5003, 0.3329, 0.5439], ["Ga", 0.6674, 0.668, 0.5438], ["Ga", 0.8327, 0.0002, 0.5436], ["Ga", 0.666, 0.1666, 0.5441], ["Ga", 0.8332, 0.4996, 0.5441], ["Ga", 0.9994, 0.8337, 0.5434], ["Ga", 0.9999, 0.3333, 0.5437], ["N", 0.0, 0.5, 0.53], ["N", 0.1667, 0.8333, 0.53], ["N", 0.0, 0.0, 0.53], ["N", 0.1667, 0.3333, 0.53], ["N", 0.3333, 0.6667, 0.53], ["N", 0.3333, 0.1667, 0.53], ["N", 0.5, 0.5, 0.53], ["N", 0.6667, 0.8333, 0.53], ["N", 0.5, 0.0, 0.53], ["N", 0.6667, 0.3333, 0.53], ["N", 0.8333, 0.6667, 0.53], ["N", 0.8333, 0.1667, 0.53], ["Ga", 0.0, 0.5, 0.4882], ["Ga", 0.1667, 0.8333, 0.4882], ["Ga", 0.0, 0.0, 0.4882], ["Ga", 0.1667, 0.3333, 0.4882], ["Ga", 0.3333, 0.6667, 0.4882], ["Ga", 0.3333, 0.1667, 0.4882], ["Ga", 0.5, 0.5, 0.4882], ["Ga", 0.6667, 0.8333, 0.4882], ["Ga", 0.5, 0.0, 0.4882], ["Ga", 0.6667, 0.3333, 0.4882], ["Ga", 0.8333, 0.6667, 0.4882], ["Ga", 0.8333, 0.1667, 0.4882], ["N", 0.1667, 0.6667, 0.4746], ["N", 0.3333, 1.0, 0.4746], ["N", 0.1667, 0.1667, 0.4746], ["N", 0.3333, 0.5, 0.4746], ["N", 0.5, 0.8333, 0.4746], ["N", 0.5, 0.3333, 0.4746], ["N", 0.6667, 0.6667, 0.4746], ["N", 0.8333, 1.0, 0.4746], ["N", 0.6667, 0.1667, 0.4746], ["N", 0.8333, 0.5, 0.4746], ["N", 0.0, 0.8333, 0.4746], ["N", 1.0, 0.3333, 0.4746], ["Ga", 0.1667, 0.6667, 0.4328], ["Ga", 0.3333, 1.0, 0.4328], ["Ga", 0.1667, 0.1667, 0.4328], ["Ga", 0.3333, 0.5, 0.4328], ["Ga", 0.5, 0.8333, 0.4328], ["Ga", 0.5, 0.3333, 0.4328], ["Ga", 0.6667, 0.6667, 0.4328], ["Ga", 0.8333, 1.0, 0.4328], ["Ga", 0.6667, 0.1667, 0.4328], ["Ga", 0.8333, 0.5, 0.4328], ["Ga", 0.0, 0.8333, 0.4328], ["Ga", 1.0, 0.3333, 0.4328], ["N", 0.0, 0.5, 0.4191], ["N", 0.1667, 0.8333, 0.4191], ["N", 0.0, 0.0, 0.4191], ["N", 0.1667, 0.3333, 0.4191], ["N", 0.3333, 0.6667, 0.4191], ["N", 0.3333, 0.1667, 0.4191], ["N", 0.5, 0.5, 0.4191], ["N", 0.6667, 0.8333, 0.4191], ["N", 0.5, 0.0, 0.4191], ["N", 0.6667, 0.3333, 0.4191], ["N", 0.8333, 0.6667, 0.4191], ["N", 0.8333, 0.1667, 0.4191], ["Ga", 0.0, 0.5, 0.3773], ["Ga", 0.1667, 0.8333, 0.3773], ["Ga", 0.0, 0.0, 0.3773], ["Ga", 0.1667, 0.3333, 0.3773], ["Ga", 0.3333, 0.6667, 0.3773], ["Ga", 0.3333, 0.1667, 0.3773], ["Ga", 0.5, 0.5, 0.3773], ["Ga", 0.6667, 0.8333, 0.3773], ["Ga", 0.5, 0.0, 0.3773], ["Ga", 0.6667, 0.3333, 0.3773], ["Ga", 0.8333, 0.6667, 0.3773], ["Ga", 0.8333, 0.1667, 0.3773], ["N", 0.1667, 0.6667, 0.3636], ["N", 0.3333, 1.0, 0.3636], ["N", 0.1667, 0.1667, 0.3636], ["N", 0.3333, 0.5, 0.3636], ["N", 0.5, 0.8333, 0.3636], ["N", 0.5, 0.3333, 0.3636], ["N", 0.6667, 0.6667, 0.3636], ["N", 0.8333, 1.0, 0.3636], ["N", 0.6667, 0.1667, 0.3636], ["N", 0.8333, 0.5, 0.3636], ["N", 0.0, 0.8333, 0.3636], ["N", 1.0, 0.3333, 0.3636], ["H", 0.3333, 1.0, 0.3419], ["H", 0.1667, 0.1667, 0.3419], ["H", 0.3333, 0.5, 0.3419], ["H", 0.5, 0.8333, 0.3419], ["H", 0.6667, 0.6667, 0.3419], ["H", 0.6667, 0.1667, 0.3419], ["H", 0.8333, 0.5, 0.3419], ["H", 0.0, 0.8333, 0.3419], ["H", 1.0, 0.3333, 0.3419], ["Ga", 0.0043, 0.5012, 0.9989], ["Ga", 0.1667, 0.8324, 0.9975], ["Ga", 0.005, 0.0024, 0.002], ["Ga", 0.1695, 0.3348, 0.0003], ["Ga", 0.3331, 0.6664, 0.0012], ["Ga", 0.3363, 0.1715, 0.9991], ["Ga", 0.5084, 0.5058, 0.0006], ["Ga", 0.6685, 0.8362, 0.0028], ["Ga", 0.5007, 0.0061, 0.0018], ["Ga", 0.6717, 0.3376, 0.9996], ["Ga", 0.8383, 0.6689, 0.0008], ["Ga", 0.8405, 0.1695, 0.9988], ["N", 0.1675, 0.6671, 0.0139], ["N", 0.3318, 0.0021, 0.0131], ["N", 0.1709, 0.1693, 0.0141], ["N", 0.3376, 0.5016, 0.0136], ["N", 0.5007, 0.8369, 0.0138], ["N", 0.5052, 0.3364, 0.0137], ["N", 0.6717, 0.671, 0.0147], ["N", 0.8363, 0.0031, 0.0142], ["N", 0.6729, 0.1705, 0.013], ["N", 0.8377, 0.5018, 0.0133], ["N", 0.0036, 0.835, 0.014], ["N", 0.004, 0.3354, 0.0138], ["Ga", 0.1661, 0.6667, 0.0552], ["Ga", 0.3319, 0.9999, 0.055], ["Ga", 0.1679, 0.1674, 0.0556], ["Ga", 0.3338, 0.4999, 0.0554], ["Ga", 0.4996, 0.8337, 0.0558], ["Ga", 0.5006, 0.3334, 0.0553], ["Ga", 0.6674, 0.6667, 0.056], ["Ga", 0.8341, 0.0013, 0.0558], ["Ga", 0.6683, 0.1677, 0.0552], ["Ga", 0.8342, 0.5001, 0.0552], ["Ga", 0.001, 0.8333, 0.0554], ["Ga", 0.0006, 0.3339, 0.0552], ["N", 0.0, 0.5, 0.0691], ["N", 0.1667, 0.8333, 0.0691], ["N", 0.0, 0.0, 0.0691], ["N", 0.1667, 0.3333, 0.0691], ["N", 0.3333, 0.6667, 0.0691], ["N", 0.3333, 0.1667, 0.0691], ["N", 0.5, 0.5, 0.0691], ["N", 0.6667, 0.8333, 0.0691], ["N", 0.5, 0.0, 0.0691], ["N", 0.6667, 0.3333, 0.0691], ["N", 0.8333, 0.6667, 0.0691], ["N", 0.8333, 0.1667, 0.0691], ["Ga", 0.0, 0.5, 0.1109], ["Ga", 0.1667, 0.8333, 0.1109], ["Ga", 0.0, 0.0, 0.1109], ["Ga", 0.1667, 0.3333, 0.1109], ["Ga", 0.3333, 0.6667, 0.1109], ["Ga", 0.3333, 0.1667, 0.1109], ["Ga", 0.5, 0.5, 0.1109], ["Ga", 0.6667, 0.8333, 0.1109], ["Ga", 0.5, 0.0, 0.1109], ["Ga", 0.6667, 0.3333, 0.1109], ["Ga", 0.8333, 0.6667, 0.1109], ["Ga", 0.8333, 0.1667, 0.1109], ["N", 0.1667, 0.6667, 0.1246], ["N", 0.3333, 1.0, 0.1246], ["N", 0.1667, 0.1667, 0.1246], ["N", 0.3333, 0.5, 0.1246], ["N", 0.5, 0.8333, 0.1246], ["N", 0.5, 0.3333, 0.1246], ["N", 0.6667, 0.6667, 0.1246], ["N", 0.8333, 1.0, 0.1246], ["N", 0.6667, 0.1667, 0.1246], ["N", 0.8333, 0.5, 0.1246], ["N", 0.0, 0.8333, 0.1246], ["N", 1.0, 0.3333, 0.1246], ["Ga", 0.1667, 0.6667, 0.1664], ["Ga", 0.3333, 1.0, 0.1664], ["Ga", 0.1667, 0.1667, 0.1664], ["Ga", 0.3333, 0.5, 0.1664], ["Ga", 0.5, 0.8333, 0.1664], ["Ga", 0.5, 0.3333, 0.1664], ["Ga", 0.6667, 0.6667, 0.1664], ["Ga", 0.8333, 1.0, 0.1664], ["Ga", 0.6667, 0.1667, 0.1664], ["Ga", 0.8333, 0.5, 0.1664], ["Ga", 0.0, 0.8333, 0.1664], ["Ga", 1.0, 0.3333, 0.1664], ["N", 0.0, 0.5, 0.18], ["N", 0.1667, 0.8333, 0.18], ["N", 0.0, 0.0, 0.18], ["N", 0.1667, 0.3333, 0.18], ["N", 0.3333, 0.6667, 0.18], ["N", 0.3333, 0.1667, 0.18], ["N", 0.5, 0.5, 0.18], ["N", 0.6667, 0.8333, 0.18], ["N", 0.5, 0.0, 0.18], ["N", 0.6667, 0.3333, 0.18], ["N", 0.8333, 0.6667, 0.18], ["N", 0.8333, 0.1667, 0.18], ["Ga", 0.0, 0.5, 0.2218], ["Ga", 0.1667, 0.8333, 0.2218], ["Ga", 0.0, 0.0, 0.2218], ["Ga", 0.1667, 0.3333, 0.2218], ["Ga", 0.3333, 0.6667, 0.2218], ["Ga", 0.3333, 0.1667, 0.2218], ["Ga", 0.5, 0.5, 0.2218], ["Ga", 0.6667, 0.8333, 0.2218], ["Ga", 0.5, 0.0, 0.2218], ["Ga", 0.6667, 0.3333, 0.2218], ["Ga", 0.8333, 0.6667, 0.2218], ["Ga", 0.8333, 0.1667, 0.2218], ["N", 0.1667, 0.6667, 0.2355], ["N", 0.3333, 1.0, 0.2355], ["N", 0.1667, 0.1667, 0.2355], ["N", 0.3333, 0.5, 0.2355], ["N", 0.5, 0.8333, 0.2355], ["N", 0.5, 0.3333, 0.2355], ["N", 0.6667, 0.6667, 0.2355], ["N", 0.8333, 1.0, 0.2355], ["N", 0.6667, 0.1667, 0.2355], ["N", 0.8333, 0.5, 0.2355], ["N", 0.0, 0.8333, 0.2355], ["N", 1.0, 0.3333, 0.2355], ["H", 0.3333, 1.0, 0.2573], ["H", 0.1667, 0.1667, 0.2573], ["H", 0.3333, 0.5, 0.2573], ["H", 0.5, 0.8333, 0.2573], ["H", 0.6667, 0.6667, 0.2573], ["H", 0.6667, 0.1667, 0.2573], ["H", 0.8333, 0.5, 0.2573], ["H", 0.0, 0.8333, 0.2573], ["H", 1.0, 0.3333, 0.2573], ["O", 0.8346, 0.4859, 0.9131], ["O", 0.7326, 0.7002, 0.9104], ["O", 0.4968, 0.3447, 0.6839], ["Sc", 0.7167, 0.8261, 0.8802], ["Hf", 0.8544, 0.3413, 0.9322], ["Sc", 0.1645, 0.6649, 0.937], ["O", 0.6408, 0.8882, 0.6908], ["O", 0.8086, 0.06, 0.7414], ["Hf", 0.5985, 0.4837, 0.7651], ["O", 0.0088, 0.4894, 0.6406], ["O", 0.5024, 0.3535, 0.9157], ["O", 0.4567, 0.2777, 0.7524], ["Hf", 0.3437, 0.2825, 0.7173], ["Hf", 0.7523, 0.253, 0.7796], ["O", 0.2796, 0.1319, 0.7963], ["O", 0.5681, 0.1408, 0.8055], ["O", 0.2186, 0.7134, 0.6756], ["Sc", 0.1121, 0.9886, 0.6654], ["O", 0.8425, 0.9309, 0.8494], ["O", 0.1976, 0.241, 0.9082], ["O", 0.944, 0.6454, 0.7374], ["O", 0.2085, 0.0867, 0.8559], ["O", 0.3582, 0.3647, 0.8541], ["O", 0.0609, 0.2628, 0.8485], ["Hf", 0.1661, 0.4044, 0.8846], ["O", 0.2389, 0.9861, 0.7483], ["O", 0.6871, 0.0697, 0.8506], ["Hf", 0.3614, 0.3935, 0.9374], ["Hf", 0.6804, 0.5068, 0.664], ["Hf", 0.8865, 0.7728, 0.7197], ["O", 0.678, 0.3344, 0.6409], ["O", 0.9822, 0.0143, 0.6377], ["O", 0.5921, 0.1217, 0.7506], ["Sc", 0.7002, 0.5223, 0.9313], ["O", 0.0069, 0.489, 0.9595], ["O", 0.8727, 0.1856, 0.9596], ["Hf", 0.4314, 0.5525, 0.8293], ["Sc", 0.2105, 0.5125, 0.6696], ["Hf", 0.4583, 0.8229, 0.6636], ["O", 0.852, 0.5082, 0.682], ["O", 0.3605, 0.2001, 0.96], ["O", 0.1795, 0.3195, 0.9608], ["Hf", 0.4939, 0.849, 0.9425], ["Sc", 0.9837, 0.2307, 0.7248], ["Hf", 0.0299, 0.6681, 0.6607], ["O", 0.2576, 0.3995, 0.8044], ["O", 0.4574, 0.7287, 0.8061], ["O", 0.1512, 0.2061, 0.7396], ["O", 0.8845, 0.986, 0.9122], ["O", 0.898, 0.2908, 0.8095], ["O", 0.3163, 0.1573, 0.6389], ["O", 0.1517, 0.8048, 0.9596], ["O", 0.6733, 0.1753, 0.9162], ["Sc", 0.6464, 0.0511, 0.7161], ["Sc", 0.4728, 0.1375, 0.6694], ["O", 0.1402, 0.5603, 0.7791], ["O", 0.7083, 0.6599, 0.6934], ["Hf", 0.0149, 0.1606, 0.9345], ["O", 0.9356, 0.9039, 0.7534], ["O", 0.1527, 0.5694, 0.8972], ["O", 0.0226, 0.099, 0.8013], ["O", 0.3453, 0.6661, 0.6361], ["Sc", 0.3371, 0.21, 0.883], ["Sc", 0.3461, 0.7235, 0.7708], ["O", 0.0436, 0.4339, 0.7009], ["Hf", 0.5264, 0.9382, 0.8194], ["Sc", 0.2496, 0.8742, 0.7123], ["Sc", 0.7406, 0.895, 0.7655], ["Hf", 0.8408, 0.3183, 0.6686], ["O", 0.4552, 0.4888, 0.733], ["O", 0.2466, 0.5452, 0.8486], ["O", 0.6646, 0.8426, 0.9622], ["O", 0.375, 0.8986, 0.7878], ["O", 0.9852, 0.2954, 0.9087], ["O", 0.2842, 0.0892, 0.6933], ["Sc", 0.108, 0.4363, 0.8144], ["Sc", 0.3654, 0.7095, 0.881], ["O", 0.2376, 0.713, 0.734], ["O", 0.8307, 0.1716, 0.6387], ["O", 0.9929, 0.0015, 0.9624], ["O", 0.6594, 0.2073, 0.6894], ["O", 0.7296, 0.4151, 0.7748], ["Hf", 0.5537, 0.6819, 0.7156], ["O", 0.533, 0.6885, 0.8608], ["O", 0.6511, 0.8617, 0.6383], ["O", 0.9171, 0.3342, 0.7498], ["O", 0.5403, 0.8047, 0.7462], ["O", 0.1279, 0.8486, 0.6376], ["O", 0.8427, 0.6505, 0.6384], ["O", 0.4225, 0.0971, 0.898], ["O", 0.4414, 0.9569, 0.6952], ["Hf", 0.0439, 0.5434, 0.7401], ["O", 0.5245, 0.5169, 0.9613], ["O", 0.344, 0.8143, 0.9152], ["O", 0.1971, 0.3724, 0.6372], ["O", 0.0563, 0.8107, 0.6926], ["O", 0.6808, 0.3395, 0.9592], ["Hf", 0.8206, 0.9976, 0.6632], ["O", 0.3504, 0.5167, 0.9075], ["Sc", 0.3456, 0.3413, 0.654], ["Hf", 0.8222, 0.8372, 0.9425], ["Hf", 0.4205, 0.0937, 0.7741], ["O", 0.3387, 0.678, 0.9615], ["O", 0.4064, 0.6375, 0.6872], ["Hf", 0.8678, 0.0991, 0.8316], ["O", 0.7047, 0.6887, 0.7479], ["O", 0.4996, 0.0147, 0.9614], ["O", 0.2476, 0.3474, 0.6898], ["O", 0.7182, 0.9944, 0.799], ["O", 0.5554, 0.5251, 0.8018], ["O", 0.5885, 0.8779, 0.9034], ["O", 0.5267, 0.4976, 0.637], ["Hf", 0.2042, 0.21, 0.8275], ["Hf", 0.5056, 0.1807, 0.9359], ["O", 0.9334, 0.9484, 0.691], ["Sc", 0.5614, 0.034, 0.8842], ["Hf", 0.1153, 0.0588, 0.7677], ["O", 0.8637, 0.1634, 0.6901], ["O", 0.8264, 0.6747, 0.9615], ["O", 0.4756, 0.9921, 0.6397], ["O", 0.4204, 0.8811, 0.8559]]}, "structure_after_r2scan": {"lattice_angstrom": [[9.567, 5.524, 0.0], [-9.567, 5.524, 0.0], [0.0, 0.0, 46.83]], "sites_fractional": [["Ga", 0.9998, 0.496, 0.5995], ["Ga", 0.163, 0.8367, 0.5988], ["Ga", 0.9966, 0.002, 0.5983], ["Ga", 0.1682, 0.3375, 0.5987], ["Ga", 0.3331, 0.6654, 0.5975], ["Ga", 0.3304, 0.1633, 0.5988], ["Ga", 0.5036, 0.503, 0.5978], ["Ga", 0.6622, 0.8353, 0.5991], ["Ga", 0.4966, 0.9982, 0.6], ["Ga", 0.6669, 0.3316, 0.6005], ["Ga", 0.8346, 0.6675, 0.5991], ["Ga", 0.8315, 0.1661, 0.5994], ["N", 0.1633, 0.6672, 0.5862], ["N", 0.3314, 0.9988, 0.5854], ["N", 0.1657, 0.168, 0.5855], ["N", 0.3365, 0.5007, 0.5842], ["N", 0.4976, 0.8348, 0.5847], ["N", 0.5002, 0.3313, 0.5859], ["N", 0.6693, 0.671, 0.5858], ["N", 0.8301, 0.0005, 0.5851], ["N", 0.664, 0.1651, 0.5862], ["N", 0.8334, 0.4981, 0.586], ["N", 0.9967, 0.8352, 0.5849], ["N", 0.9992, 0.332, 0.5855], ["Ga", 0.1659, 0.6668, 0.544], ["Ga", 0.3334, 0.9998, 0.5437], ["Ga", 0.1667, 0.167, 0.5438], ["Ga", 0.3339, 0.5, 0.5432], ["Ga", 0.5001, 0.8341, 0.5435], ["Ga", 0.5003, 0.3328, 0.544], ["Ga", 0.6674, 0.6678, 0.5439], ["Ga", 0.8328, 0.0002, 0.5437], ["Ga", 0.6661, 0.1664, 0.5443], ["Ga", 0.8332, 0.4994, 0.5441], ["Ga", 0.9993, 0.8335, 0.5435], ["Ga", 0.9998, 0.3331, 0.5438], ["N", 0.0, 0.5, 0.53], ["N", 0.1667, 0.8333, 0.53], ["N", 0.0, 0.0, 0.53], ["N", 0.1667, 0.3333, 0.53], ["N", 0.3333, 0.6667, 0.53], ["N", 0.3333, 0.1667, 0.53], ["N", 0.5, 0.5, 0.53], ["N", 0.6667, 0.8333, 0.53], ["N", 0.5, 0.0, 0.53], ["N", 0.6667, 0.3333, 0.53], ["N", 0.8333, 0.6667, 0.53], ["N", 0.8333, 0.1667, 0.53], ["Ga", 0.0, 0.5, 0.4882], ["Ga", 0.1667, 0.8333, 0.4882], ["Ga", 0.0, 0.0, 0.4882], ["Ga", 0.1667, 0.3333, 0.4882], ["Ga", 0.3333, 0.6667, 0.4882], ["Ga", 0.3333, 0.1667, 0.4882], ["Ga", 0.5, 0.5, 0.4882], ["Ga", 0.6667, 0.8333, 0.4882], ["Ga", 0.5, 0.0, 0.4882], ["Ga", 0.6667, 0.3333, 0.4882], ["Ga", 0.8333, 0.6667, 0.4882], ["Ga", 0.8333, 0.1667, 0.4882], ["N", 0.1667, 0.6667, 0.4746], ["N", 0.3333, 1.0, 0.4746], ["N", 0.1667, 0.1667, 0.4746], ["N", 0.3333, 0.5, 0.4746], ["N", 0.5, 0.8333, 0.4746], ["N", 0.5, 0.3333, 0.4746], ["N", 0.6667, 0.6667, 0.4746], ["N", 0.8333, 1.0, 0.4746], ["N", 0.6667, 0.1667, 0.4746], ["N", 0.8333, 0.5, 0.4746], ["N", 0.0, 0.8333, 0.4746], ["N", 1.0, 0.3333, 0.4746], ["Ga", 0.1667, 0.6667, 0.4328], ["Ga", 0.3333, 1.0, 0.4328], ["Ga", 0.1667, 0.1667, 0.4328], ["Ga", 0.3333, 0.5, 0.4328], ["Ga", 0.5, 0.8333, 0.4328], ["Ga", 0.5, 0.3333, 0.4328], ["Ga", 0.6667, 0.6667, 0.4328], ["Ga", 0.8333, 1.0, 0.4328], ["Ga", 0.6667, 0.1667, 0.4328], ["Ga", 0.8333, 0.5, 0.4328], ["Ga", 0.0, 0.8333, 0.4328], ["Ga", 1.0, 0.3333, 0.4328], ["N", 0.0, 0.5, 0.4191], ["N", 0.1667, 0.8333, 0.4191], ["N", 0.0, 0.0, 0.4191], ["N", 0.1667, 0.3333, 0.4191], ["N", 0.3333, 0.6667, 0.4191], ["N", 0.3333, 0.1667, 0.4191], ["N", 0.5, 0.5, 0.4191], ["N", 0.6667, 0.8333, 0.4191], ["N", 0.5, 0.0, 0.4191], ["N", 0.6667, 0.3333, 0.4191], ["N", 0.8333, 0.6667, 0.4191], ["N", 0.8333, 0.1667, 0.4191], ["Ga", 0.0, 0.5, 0.3773], ["Ga", 0.1667, 0.8333, 0.3773], ["Ga", 0.0, 0.0, 0.3773], ["Ga", 0.1667, 0.3333, 0.3773], ["Ga", 0.3333, 0.6667, 0.3773], ["Ga", 0.3333, 0.1667, 0.3773], ["Ga", 0.5, 0.5, 0.3773], ["Ga", 0.6667, 0.8333, 0.3773], ["Ga", 0.5, 0.0, 0.3773], ["Ga", 0.6667, 0.3333, 0.3773], ["Ga", 0.8333, 0.6667, 0.3773], ["Ga", 0.8333, 0.1667, 0.3773], ["N", 0.1667, 0.6667, 0.3636], ["N", 0.3333, 1.0, 0.3636], ["N", 0.1667, 0.1667, 0.3636], ["N", 0.3333, 0.5, 0.3636], ["N", 0.5, 0.8333, 0.3636], ["N", 0.5, 0.3333, 0.3636], ["N", 0.6667, 0.6667, 0.3636], ["N", 0.8333, 1.0, 0.3636], ["N", 0.6667, 0.1667, 0.3636], ["N", 0.8333, 0.5, 0.3636], ["N", 0.0, 0.8333, 0.3636], ["N", 1.0, 0.3333, 0.3636], ["H", 0.3333, 1.0, 0.3419], ["H", 0.1667, 0.1667, 0.3419], ["H", 0.3333, 0.5, 0.3419], ["H", 0.5, 0.8333, 0.3419], ["H", 0.6667, 0.6667, 0.3419], ["H", 0.6667, 0.1667, 0.3419], ["H", 0.8333, 0.5, 0.3419], ["H", 0.0, 0.8333, 0.3419], ["H", 1.0, 0.3333, 0.3419], ["Ga", 0.0023, 0.4985, 0.9986], ["Ga", 0.1649, 0.8297, 0.9975], ["Ga", 0.0027, 0.9994, 0.0018], ["Ga", 0.1674, 0.3318, 0.0001], ["Ga", 0.3305, 0.6635, 0.001], ["Ga", 0.3344, 0.1686, 0.9991], ["Ga", 0.5057, 0.5029, 0.0005], ["Ga", 0.6664, 0.8337, 0.0028], ["Ga", 0.4988, 0.0032, 0.0016], ["Ga", 0.6694, 0.3349, 0.9995], ["Ga", 0.8361, 0.6663, 0.0006], ["Ga", 0.8387, 0.1671, 0.9989], ["N", 0.1656, 0.6643, 0.0139], ["N", 0.3305, 0.9998, 0.0131], ["N", 0.1689, 0.1665, 0.014], ["N", 0.3355, 0.4989, 0.0135], ["N", 0.4985, 0.8344, 0.0138], ["N", 0.5034, 0.3341, 0.0136], ["N", 0.6695, 0.6685, 0.0146], ["N", 0.8344, 0.0008, 0.0142], ["N", 0.6708, 0.1679, 0.0129], ["N", 0.8358, 0.4993, 0.0131], ["N", 0.0017, 0.8324, 0.0139], ["N", 0.0025, 0.3332, 0.0137], ["Ga", 0.1658, 0.6664, 0.0551], ["Ga", 0.3317, 0.9996, 0.0549], ["Ga", 0.1675, 0.167, 0.0555], ["Ga", 0.3334, 0.4996, 0.0553], ["Ga", 0.4993, 0.8334, 0.0557], ["Ga", 0.5005, 0.3332, 0.0551], ["Ga", 0.6671, 0.6664, 0.0559], ["Ga", 0.8339, 0.001, 0.0557], ["Ga", 0.668, 0.1674, 0.055], ["Ga", 0.834, 0.4998, 0.055], ["Ga", 0.0007, 0.833, 0.0553], ["Ga", 0.0005, 0.3338, 0.0551], ["N", 0.0, 0.5, 0.0691], ["N", 0.1667, 0.8333, 0.0691], ["N", 0.0, 0.0, 0.0691], ["N", 0.1667, 0.3333, 0.0691], ["N", 0.3333, 0.6667, 0.0691], ["N", 0.3333, 0.1667, 0.0691], ["N", 0.5, 0.5, 0.0691], ["N", 0.6667, 0.8333, 0.0691], ["N", 0.5, 0.0, 0.0691], ["N", 0.6667, 0.3333, 0.0691], ["N", 0.8333, 0.6667, 0.0691], ["N", 0.8333, 0.1667, 0.0691], ["Ga", 0.0, 0.5, 0.1109], ["Ga", 0.1667, 0.8333, 0.1109], ["Ga", 0.0, 0.0, 0.1109], ["Ga", 0.1667, 0.3333, 0.1109], ["Ga", 0.3333, 0.6667, 0.1109], ["Ga", 0.3333, 0.1667, 0.1109], ["Ga", 0.5, 0.5, 0.1109], ["Ga", 0.6667, 0.8333, 0.1109], ["Ga", 0.5, 0.0, 0.1109], ["Ga", 0.6667, 0.3333, 0.1109], ["Ga", 0.8333, 0.6667, 0.1109], ["Ga", 0.8333, 0.1667, 0.1109], ["N", 0.1667, 0.6667, 0.1246], ["N", 0.3333, 1.0, 0.1246], ["N", 0.1667, 0.1667, 0.1246], ["N", 0.3333, 0.5, 0.1246], ["N", 0.5, 0.8333, 0.1246], ["N", 0.5, 0.3333, 0.1246], ["N", 0.6667, 0.6667, 0.1246], ["N", 0.8333, 1.0, 0.1246], ["N", 0.6667, 0.1667, 0.1246], ["N", 0.8333, 0.5, 0.1246], ["N", 0.0, 0.8333, 0.1246], ["N", 1.0, 0.3333, 0.1246], ["Ga", 0.1667, 0.6667, 0.1664], ["Ga", 0.3333, 1.0, 0.1664], ["Ga", 0.1667, 0.1667, 0.1664], ["Ga", 0.3333, 0.5, 0.1664], ["Ga", 0.5, 0.8333, 0.1664], ["Ga", 0.5, 0.3333, 0.1664], ["Ga", 0.6667, 0.6667, 0.1664], ["Ga", 0.8333, 1.0, 0.1664], ["Ga", 0.6667, 0.1667, 0.1664], ["Ga", 0.8333, 0.5, 0.1664], ["Ga", 0.0, 0.8333, 0.1664], ["Ga", 1.0, 0.3333, 0.1664], ["N", 0.0, 0.5, 0.18], ["N", 0.1667, 0.8333, 0.18], ["N", 0.0, 0.0, 0.18], ["N", 0.1667, 0.3333, 0.18], ["N", 0.3333, 0.6667, 0.18], ["N", 0.3333, 0.1667, 0.18], ["N", 0.5, 0.5, 0.18], ["N", 0.6667, 0.8333, 0.18], ["N", 0.5, 0.0, 0.18], ["N", 0.6667, 0.3333, 0.18], ["N", 0.8333, 0.6667, 0.18], ["N", 0.8333, 0.1667, 0.18], ["Ga", 0.0, 0.5, 0.2218], ["Ga", 0.1667, 0.8333, 0.2218], ["Ga", 0.0, 0.0, 0.2218], ["Ga", 0.1667, 0.3333, 0.2218], ["Ga", 0.3333, 0.6667, 0.2218], ["Ga", 0.3333, 0.1667, 0.2218], ["Ga", 0.5, 0.5, 0.2218], ["Ga", 0.6667, 0.8333, 0.2218], ["Ga", 0.5, 0.0, 0.2218], ["Ga", 0.6667, 0.3333, 0.2218], ["Ga", 0.8333, 0.6667, 0.2218], ["Ga", 0.8333, 0.1667, 0.2218], ["N", 0.1667, 0.6667, 0.2355], ["N", 0.3333, 1.0, 0.2355], ["N", 0.1667, 0.1667, 0.2355], ["N", 0.3333, 0.5, 0.2355], ["N", 0.5, 0.8333, 0.2355], ["N", 0.5, 0.3333, 0.2355], ["N", 0.6667, 0.6667, 0.2355], ["N", 0.8333, 1.0, 0.2355], ["N", 0.6667, 0.1667, 0.2355], ["N", 0.8333, 0.5, 0.2355], ["N", 0.0, 0.8333, 0.2355], ["N", 1.0, 0.3333, 0.2355], ["H", 0.3333, 1.0, 0.2573], ["H", 0.1667, 0.1667, 0.2573], ["H", 0.3333, 0.5, 0.2573], ["H", 0.5, 0.8333, 0.2573], ["H", 0.6667, 0.6667, 0.2573], ["H", 0.6667, 0.1667, 0.2573], ["H", 0.8333, 0.5, 0.2573], ["H", 0.0, 0.8333, 0.2573], ["H", 1.0, 0.3333, 0.2573], ["O", 0.8283, 0.4773, 0.9128], ["O", 0.7256, 0.6925, 0.9105], ["O", 0.4956, 0.3375, 0.6838], ["Sc", 0.7126, 0.8184, 0.8798], ["Hf", 0.8494, 0.3339, 0.932], ["Sc", 0.1597, 0.6599, 0.9366], ["O", 0.6399, 0.879, 0.6909], ["O", 0.8055, 0.0482, 0.7418], ["Hf", 0.5955, 0.4722, 0.7647], ["O", 0.0085, 0.4855, 0.6403], ["O", 0.4973, 0.3453, 0.9156], ["O", 0.4542, 0.2668, 0.7522], ["Hf", 0.3412, 0.2726, 0.7174], ["Hf", 0.7508, 0.2436, 0.7788], ["O", 0.2796, 0.1209, 0.7963], ["O", 0.5694, 0.1284, 0.8051], ["O", 0.2171, 0.708, 0.6755], ["Sc", 0.1109, 0.9824, 0.6658], ["O", 0.8454, 0.9204, 0.8498], ["O", 0.1916, 0.2323, 0.9082], ["O", 0.9426, 0.6352, 0.7371], ["O", 0.2017, 0.076, 0.856], ["O", 0.3579, 0.3531, 0.8534], ["O", 0.0577, 0.2517, 0.8481], ["Hf", 0.1586, 0.3944, 0.8844], ["O", 0.2388, 0.9733, 0.7483], ["O", 0.6865, 0.0547, 0.8508], ["Hf", 0.3557, 0.3854, 0.937], ["Hf", 0.679, 0.4993, 0.6638], ["Hf", 0.884, 0.7615, 0.7196], ["O", 0.6765, 0.3285, 0.6408], ["O", 0.9817, 0.009, 0.6377], ["O", 0.591, 0.1129, 0.7501], ["Sc", 0.6946, 0.5151, 0.931], ["O", 0.0028, 0.4839, 0.9593], ["O", 0.8686, 0.1803, 0.9597], ["Hf", 0.4276, 0.5402, 0.8291], ["Sc", 0.2085, 0.5065, 0.6693], ["Hf", 0.4589, 0.8165, 0.6635], ["O", 0.8505, 0.5024, 0.6818], ["O", 0.3571, 0.1931, 0.96], ["O", 0.1755, 0.3129, 0.9608], ["Hf", 0.4885, 0.8415, 0.9421], ["Sc", 0.9797, 0.2141, 0.7252], ["Hf", 0.028, 0.6626, 0.6607], ["O", 0.2532, 0.3881, 0.8041], ["O", 0.4497, 0.7136, 0.8059], ["O", 0.1487, 0.1905, 0.7397], ["O", 0.8784, 0.9786, 0.9123], ["O", 0.8953, 0.2752, 0.8084], ["O", 0.318, 0.1541, 0.6388], ["O", 0.1499, 0.7997, 0.9598], ["O", 0.6687, 0.167, 0.9161], ["Sc", 0.6465, 0.0449, 0.7156], ["Sc", 0.4733, 0.1317, 0.6692], ["O", 0.1366, 0.5479, 0.7784], ["O", 0.7063, 0.6509, 0.6932], ["Hf", 0.0094, 0.1526, 0.9343], ["O", 0.9335, 0.8917, 0.7531], ["O", 0.146, 0.5594, 0.8969], ["O", 0.0212, 0.0841, 0.8012], ["O", 0.344, 0.6621, 0.6358], ["Sc", 0.3317, 0.1999, 0.8829], ["Sc", 0.3423, 0.7111, 0.7703], ["O", 0.0374, 0.424, 0.6993], ["Hf", 0.5242, 0.9237, 0.8191], ["Sc", 0.2489, 0.8639, 0.7117], ["Sc", 0.7372, 0.8802, 0.7653], ["Hf", 0.8435, 0.3133, 0.6693], ["O", 0.4519, 0.4783, 0.7326], ["O", 0.243, 0.5331, 0.8486], ["O", 0.6586, 0.8358, 0.9623], ["O", 0.3751, 0.8877, 0.7874], ["O", 0.9782, 0.2862, 0.9086], ["O", 0.2847, 0.0799, 0.6932], ["Sc", 0.103, 0.4243, 0.814], ["Sc", 0.3589, 0.6977, 0.8804], ["O", 0.2348, 0.7006, 0.7332], ["O", 0.8327, 0.1673, 0.639], ["O", 0.9866, 0.9942, 0.9624], ["O", 0.6598, 0.2033, 0.6894], ["O", 0.7278, 0.4052, 0.7745], ["Hf", 0.5509, 0.671, 0.7152], ["O", 0.5296, 0.6792, 0.8603], ["O", 0.6507, 0.8572, 0.6381], ["O", 0.915, 0.3231, 0.7488], ["O", 0.5368, 0.7903, 0.7463], ["O", 0.1278, 0.8435, 0.6376], ["O", 0.8418, 0.6459, 0.6383], ["O", 0.4188, 0.0883, 0.8979], ["O", 0.4429, 0.9499, 0.695], ["Hf", 0.0419, 0.5328, 0.7394], ["O", 0.5171, 0.5096, 0.9612], ["O", 0.3387, 0.8043, 0.9148], ["O", 0.1971, 0.3676, 0.6372], ["O", 0.0545, 0.8043, 0.6925], ["O", 0.6768, 0.3329, 0.9591], ["Hf", 0.8199, 0.9907, 0.6634], ["O", 0.3441, 0.5078, 0.907], ["Sc", 0.3456, 0.3365, 0.6543], ["Hf", 0.8153, 0.8299, 0.9423], ["Hf", 0.4197, 0.0826, 0.7742], ["O", 0.3338, 0.6718, 0.9614], ["O", 0.4038, 0.6293, 0.6869], ["Hf", 0.8663, 0.0845, 0.8311], ["O", 0.702, 0.6772, 0.7476], ["O", 0.4945, 0.0071, 0.9612], ["O", 0.2442, 0.3368, 0.6899], ["O", 0.7146, 0.9731, 0.7994], ["O", 0.5505, 0.5115, 0.8012], ["O", 0.5838, 0.8691, 0.9034], ["O", 0.5262, 0.4931, 0.637], ["Hf", 0.2025, 0.1993, 0.827], ["Hf", 0.5016, 0.1732, 0.9356], ["O", 0.9326, 0.9422, 0.6912], ["Sc", 0.5588, 0.0249, 0.8837], ["Hf", 0.1141, 0.0432, 0.7676], ["O", 0.8575, 0.1524, 0.6908], ["O", 0.8206, 0.6684, 0.9615], ["O", 0.4763, 0.9871, 0.6396], ["O", 0.4183, 0.8718, 0.8555]]}, "definitions": "The barrier for holes is the channel's valence edge less the insulator's, and that for electrons is the insulator's conduction edge less the channel's. By our own rule, the glass's valence edge passes over one filled level for every 20 anions, which in oxides usually puts it 0.2 to 0.7 eV under the highest, and with nitrogen can put it further. Its conduction edge passes over up to as many empty levels that are spread over fewer than ten atoms.", "notes_on_the_results": {"known_limit": "Against 12 measured cases on GaN and SiC, ten of this method's conduction edges were within about 0.8 eV, as often high as low. MgO's was about 3 eV too low, and that of an oxide of Al and Ti 1.5 eV too high. So a change in the barrier for electrons between insulators was no better than predicting none. "}, "run_times": ["r²SCAN and HSE06 on the channel's crystal (4 atoms): 11 s on 16 vCPUs (Intel Xeon).", "melt, quench and vibrations of the glass with PET-MAD, 6 runs (98 atoms): 1,134 to 1,281 s each on 4 vCPUs (Intel Xeon).", "r²SCAN relaxation of the glass in the DFT code, 6 runs (98 atoms): 154 to 332 s each on 16 vCPUs (AMD EPYC, Intel Xeon).", "levels of the glass in the DFT code, once with HSE06 and twice with dielectric-dependent PBE0, 6 runs (98 atoms): 350 to 711 s each on 16 vCPUs (AMD EPYC, Intel Xeon).", "melt and quench of the insulator on the channel with PET-MAD, 10 runs (289 atoms): 847 to 1,602 s each on 16 vCPUs (AMD EPYC, Intel Xeon).", "r²SCAN relaxation of the stack in the DFT code, 10 runs (379 atoms): 498 to 1,521 s each on 16 vCPUs (AMD EPYC)."]}